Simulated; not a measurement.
{"material": "amorphous SiO₂/largely crystalline HfO₂ with an oxide layer of 50% Ba and 50% Y, at 3.6×10¹⁴ cations/cm²", "family": "thinner and thicker dipole layers between amorphous silica and largely crystalline hafnia", "design": {"dopant": "Y", "codopant": "Ba", "share": 50, "cations": 4}, "added_cations_1e14_per_cm2": {"Ba": 1.81, "Y": 1.81}, "method": "Learned potentials made this structure. NEP89 quenched the two films, and PET-MAD relaxed them, and then, with every mass set to 25 u, melted the middle of the stack at 5000 K, held it at 3200 K for 4.5 ps, cooled it to 1400 K in 9 ps and then to 100 K, and relaxed it. r²SCAN at 500 eV (PAW, Γ point, dipole correction) then relaxed it for up to 12 steps, towards 0.12 eV/Å. Atoms tagged 0 stayed where the potentials put them, and those tagged 2 moved as one body. The undoped stacks' and crystalline oxides' values were calculated beforehand in the DFT code, with the same PAW files. A threshold shift is the vacuum step of a blank, which is the same stack with a layer of HfO₂, less this stack's. The blank's layer has as many cations as this one. What HSE06 adds to the blank is taken from a blank with eight. No cell was tested for whether bonds still join the silica to the hafnia.", "check_against_measurements": "At this dose the method failed its check. With La, Al and Y, mean shifts from the blank were 0.165 V off, where predicting no shift gives 0.166, though the three came out in the measured order. From the stack with no layer, which wasn't the check's zero, they were 0.05 V off. The measured values were interpolated or scaled from other doses, and the other elements and quantities are unchecked at this one. No measured shift was compared for Ba. Measured with Y alone, in other stacks: −0.14 V for 0.1 nm of its oxide, and −0.22 V for 0.7 nm (Zheng et al., IEEE Transactions on Electron Devices, 2022).", "limits": "There is no silicon channel, gate metal or fixed charge, and the layer was put at the interface by hand. The potentials have no explicit long-range electrostatics. PET-MAD's energies favour large dipoles more than r²SCAN's do, so it probably exaggerates differences between layers. The slab's free faces can set its gap. The melt's height is fixed by an assumed volume for each oxide, which the added thickness mostly repeats.", "note": "This is one small glass. Its step scatters from glass to glass by 0.6 to 1.2 V, depending on the layer, so only the mean of many is a prediction. A state's shares are as the DFT code divides it among the atoms, and another division would give other shares.", "zero_of_the_shifts": "The blank only adds HfO₂ to HfO₂, which should shift nothing, yet its vacuum step lies 0.21 ± 0.05 V from that of the stack with no layer, for an unknown cause. So the zero of these shifts is unsure by about that much, and those from the blank were mostly more negative than the measured ones.", "threshold_shift_of_all_cells_V": {"mean": -0.535, "standard_error": 0.074, "cells": 128, "mean_from_the_stack_with_no_layer": -0.322}, "r2SCAN": {"vacuum_step_hafnia_less_silica_eV": -0.668, "slab_gap_eV": 3.75, "highest_filled_state_shares": {"O": 0.94, "Si": 0.01, "Hf": 0.03, "Y": 0.03, "Ba": 0.0}, "lowest_empty_state_shares": {"O": 0.37, "Si": 0.01, "Hf": 0.62, "Y": 0.0, "Ba": 0.0}, "threshold_shift_V": 0.005, "largest_force_left_eV_per_angstrom": 0.115, "dopants": {"Ba": {"effective_coordination_number": 5.52, "oxygen_bond_angstrom": 2.764, "share_of_its_oxygens_on_Si": 0.67, "share_of_its_oxygens_on_Hf": 0.5}, "Y": {"effective_coordination_number": 4.65, "oxygen_bond_angstrom": 2.191, "share_of_its_oxygens_on_Si": 0.4, "share_of_its_oxygens_on_Hf": 0.7}}, "Si_O_Si_bridges": 42, "oxygens_on_one_Si": 13, "O_O_bonds": 0}, "structure_from_the_learned_potentials": {"cell_angstrom": [10.5, 10.5, 28.0], "elements": "O O O O O O O O O Si O O Si Si O Si Si Si O O O O O O O Si O O O O O Si O O O O O O O O O O Si Si Si O Si O O O Si O O O Si Si O O Si Si Si O Si O Si Si O O Si O Si Si O Hf O O Hf Hf Hf O O Hf Hf O O O O Hf O O O O Hf Hf Hf Hf Hf O O O O Hf Hf O O O Hf O Hf O O O Hf Hf O O Hf O O Hf O Hf O O O Hf Hf O O O O O O Hf O O O O O O O O O O O O O Y Y Ba O Ba O", "tags": "011011101101010001010010001001110010000111001101111111010001000001001111211122121221111211221111112221122222122211212222221212211111221222121111111111111", "positions_angstrom": [[2.528, 2.356, 7.873], [2.532, 8.428, 10.856], [8.744, 10.351, 10.739], [9.384, 2.866, 5.6], [1.04, 1.679, 12.886], [0.851, 4.042, 11.667], [8.194, 1.038, 12.925], [5.701, 1.542, 8.258], [4.652, 1.668, 10.642], [1.42, 7.677, 10.016], [9.777, 0.232, 5.87], [1.124, 6.3, 10.779], [1.121, 2.605, 8.647], [7.184, 10.363, 13.571], [4.651, 5.591, 5.33], [5.046, 5.304, 8.485], [5.757, 1.38, 6.646], [9.024, 9.098, 9.754], [10.267, 6.33, 7.686], [5.977, 0.039, 12.482], [6.161, 8.542, 7.988], [0.676, 4.146, 8.49], [4.048, 7.828, 12.98], [8.3, 8.687, 6.318], [2.06, 7.514, 8.471], [2.782, 2.344, 6.254], [3.53, 10.305, 12.099], [6.246, 7.569, 5.545], [6.214, 5.723, 7.453], [8.91, 5.854, 15.234], [10.452, 8.436, 10.245], [10.438, 5.313, 11.292], [2.756, 3.814, 5.566], [6.211, 10.37, 6.171], [7.149, 2.045, 10.438], [10.495, 1.789, 7.806], [9.468, 9.701, 8.324], [2.093, 6.323, 6.161], [4.251, 1.66, 6.032], [5.183, 8.768, 10.613], [1.34, 2.023, 10.14], [0.767, 6.767, 14.24], [6.706, 8.83, 6.491], [8.045, 3.649, 6.187], [3.908, 8.771, 11.676], [4.515, 2.087, 13.224], [3.29, 5.213, 6.149], [0.326, 4.063, 14.516], [9.547, 2.32, 11.193], [5.235, 6.554, 9.523], [4.664, 0.977, 12.124], [5.462, 3.936, 9.331], [7.716, 8.097, 9.89], [9.6, 5.682, 12.638], [1.117, 7.121, 7.2], [8.302, 1.327, 11.312], [1.428, 1.684, 5.606], [7.371, 4.934, 5.358], [9.78, 4.975, 8.452], [0.622, 2.459, 11.542], [6.162, 5.963, 5.848], [6.855, 2.518, 6.21], [9.676, 9.382, 6.754], [8.59, 4.231, 7.627], [10.389, 1.69, 6.174], [6.08, 7.98, 9.512], [3.717, 4.89, 7.679], [0.492, 8.458, 6.508], [10.152, 5.553, 14.264], [9.394, 5.207, 10.016], [5.73, 2.352, 9.661], [0.144, 4.259, 17.928], [3.518, 9.243, 22.67], [3.142, 4.131, 16.851], [0.216, 0.43, 15.297], [3.29, 2.937, 18.628], [1.769, 2.842, 22.239], [1.77, 8.092, 22.237], [8.778, 2.075, 18.632], [7.021, 6.802, 22.606], [5.128, 3.491, 17.075], [3.518, 5.428, 21.139], [5.27, 8.091, 22.238], [8.674, 0.787, 17.104], [1.826, 0.14, 17.256], [0.13, 3.086, 19.151], [7.182, 5.774, 18.951], [0.023, 0.178, 21.138], [8.667, 8.695, 16.897], [3.66, 5.724, 18.626], [0.017, 3.993, 22.663], [5.268, 9.558, 20.85], [1.726, 1.679, 18.598], [5.168, 2.01, 18.591], [5.43, 7.018, 18.391], [10.292, 10.004, 17.108], [7.087, 4.402, 16.94], [6.182, 6.164, 16.701], [0.02, 6.804, 22.606], [3.521, 1.553, 22.612], [1.77, 4.307, 20.848], [6.972, 9.902, 17.243], [3.598, 9.617, 17.512], [8.772, 9.562, 20.846], [1.772, 1.58, 20.658], [8.773, 6.833, 20.651], [8.769, 2.84, 22.232], [0.02, 9.245, 22.663], [1.105, 2.268, 14.906], [7.017, 3.991, 22.659], [5.266, 1.579, 20.652], [7.021, 1.552, 22.603], [8.752, 7.264, 18.565], [1.907, 7.023, 18.406], [5.269, 6.83, 20.654], [7.003, 3.004, 18.573], [5.268, 2.841, 22.233], [8.769, 4.31, 20.844], [8.775, 1.582, 20.65], [0.019, 5.427, 21.137], [1.772, 6.829, 20.654], [7.02, 0.175, 21.137], [10.415, 0.492, 18.954], [3.52, 3.994, 22.665], [3.686, 5.345, 15.423], [7.018, 5.427, 21.137], [3.52, 0.176, 21.143], [10.272, 5.64, 18.95], [5.093, 0.712, 17.047], [7.921, 8.944, 13.515], [3.562, 8.236, 18.919], [6.929, 0.494, 18.983], [1.772, 9.556, 20.846], [8.771, 8.094, 22.234], [7.05, 8.336, 18.774], [3.519, 6.802, 22.609], [0.02, 1.552, 22.609], [5.267, 4.308, 20.843], [0.165, 8.202, 18.371], [7.02, 9.243, 22.663], [6.703, 0.212, 15.088], [1.056, 2.951, 16.993], [9.12, 3.869, 17.373], [1.394, 5.282, 17.301], [6.899, 3.647, 15.185], [3.001, 2.553, 15.478], [2.432, 8.049, 16.641], [2.812, 7.041, 14.698], [5.348, 2.159, 15.156], [6.797, 6.654, 14.172], [3.549, 0.47, 19.085], [10.399, 9.443, 13.153], [5.313, 8.633, 16.946]]}, "structure_after_r2SCAN": {"cell_angstrom": [10.5, 10.5, 28.0], "elements": "O O O O O O O O O Si O O Si Si O Si Si Si O O O O O O O Si O O O O O Si O O O O O O O O O O Si Si Si O Si O O O Si O O O Si Si O O Si Si Si O Si O Si Si O O Si O Si Si O Hf O O Hf Hf Hf O O Hf Hf O O O O Hf O O O O Hf Hf Hf Hf Hf O O O O Hf Hf O O O Hf O Hf O O O Hf Hf O O Hf O O Hf O Hf O O O Hf Hf O O O O O O Hf O O O O O O O O O O O O O Y Y Ba O Ba O", "tags": "011011101101010001010010001001110010000111001101111111010001000001001111211122121221111211221111112221122222122211212222221212211111221222121111111111111", "positions_angstrom": [[2.528, 2.356, 7.873], [2.533, 8.553, 10.782], [8.684, 10.395, 10.69], [9.384, 2.866, 5.6], [1.149, 1.958, 12.855], [0.748, 4.184, 11.627], [8.207, 1.261, 12.784], [5.701, 1.542, 8.258], [4.657, 1.774, 10.599], [1.416, 7.759, 9.996], [9.777, 0.232, 5.87], [1.134, 6.377, 10.737], [1.121, 2.605, 8.647], [7.179, 10.662, 13.505], [4.651, 5.591, 5.33], [5.046, 5.304, 8.485], [5.757, 1.38, 6.646], [9.012, 9.12, 9.757], [10.267, 6.33, 7.686], [5.945, 0.222, 12.444], [6.161, 8.542, 7.988], [0.676, 4.146, 8.49], [4.096, 8.037, 12.88], [8.3, 8.687, 6.318], [2.06, 7.514, 8.471], [2.782, 2.344, 6.254], [3.492, 10.457, 12.015], [6.246, 7.569, 5.545], [6.214, 5.723, 7.453], [8.801, 6.264, 15.133], [10.447, 8.498, 10.252], [10.385, 5.476, 11.254], [2.756, 3.814, 5.566], [6.211, 10.37, 6.171], [7.195, 2.153, 10.329], [10.495, 1.789, 7.806], [9.468, 9.701, 8.324], [2.093, 6.323, 6.161], [4.251, 1.66, 6.032], [5.186, 8.873, 10.535], [1.458, 2.122, 10.142], [0.643, 7.201, 14.146], [6.706, 8.83, 6.491], [8.045, 3.649, 6.187], [3.899, 8.942, 11.571], [4.448, 2.263, 13.15], [3.29, 5.213, 6.149], [0.3, 4.502, 14.398], [9.648, 2.314, 11.005], [5.244, 6.569, 9.531], [4.62, 1.128, 12.088], [5.485, 3.971, 9.314], [7.712, 8.105, 9.897], [9.542, 5.974, 12.544], [1.117, 7.121, 7.2], [8.345, 1.421, 11.175], [1.428, 1.684, 5.606], [7.371, 4.934, 5.358], [9.78, 4.975, 8.452], [0.668, 2.602, 11.484], [6.162, 5.963, 5.848], [6.855, 2.518, 6.21], [9.676, 9.382, 6.754], [8.59, 4.231, 7.627], [10.389, 1.69, 6.174], [6.081, 8.0, 9.502], [3.717, 4.89, 7.679], [0.492, 8.458, 6.508], [10.064, 5.959, 14.171], [9.354, 5.286, 9.985], [5.747, 2.398, 9.621], [0.352, 5.004, 17.695], [3.704, 10.047, 22.431], [3.345, 4.821, 16.623], [0.314, 0.975, 15.136], [3.498, 3.7, 18.407], [1.955, 3.646, 22.0], [1.956, 8.895, 21.998], [8.97, 2.845, 18.393], [7.207, 7.606, 22.367], [5.316, 4.196, 16.789], [3.704, 6.231, 20.9], [5.455, 8.894, 21.999], [8.847, 1.502, 16.916], [2.014, 0.938, 16.985], [0.342, 3.866, 18.938], [7.38, 6.547, 18.692], [0.209, 0.982, 20.9], [8.853, 9.407, 16.696], [3.834, 6.481, 18.388], [0.203, 4.797, 22.424], [5.454, 10.362, 20.611], [1.933, 2.439, 18.38], [5.389, 2.773, 18.346], [5.597, 7.733, 18.129], [10.467, 10.705, 16.977], [7.334, 5.13, 16.54], [6.312, 6.843, 16.441], [0.206, 7.607, 22.367], [3.707, 2.357, 22.373], [1.956, 5.111, 20.609], [7.138, 10.608, 17.051], [3.746, 10.352, 17.292], [8.958, 10.366, 20.607], [1.958, 2.384, 20.419], [8.959, 7.636, 20.413], [8.955, 3.644, 21.993], [0.206, 10.049, 22.424], [1.254, 2.789, 14.793], [7.202, 4.795, 22.42], [5.452, 2.382, 20.413], [7.206, 2.356, 22.364], [8.899, 8.003, 18.342], [2.059, 7.757, 18.196], [5.455, 7.634, 20.415], [7.213, 3.779, 18.238], [5.454, 3.645, 21.994], [8.955, 5.114, 20.606], [8.961, 2.386, 20.411], [0.205, 6.23, 20.898], [1.958, 7.633, 20.415], [7.206, 0.979, 20.898], [10.627, 1.274, 18.745], [3.705, 4.798, 22.426], [3.869, 6.028, 15.172], [7.204, 6.231, 20.898], [3.705, 0.98, 20.904], [10.498, 6.404, 18.698], [5.262, 1.436, 16.838], [7.886, 9.235, 13.532], [3.673, 8.988, 18.692], [7.091, 1.281, 18.758], [1.958, 10.359, 20.607], [8.957, 8.897, 21.995], [7.213, 9.088, 18.549], [3.705, 7.606, 22.37], [0.206, 2.356, 22.37], [5.453, 5.112, 20.604], [0.344, 8.954, 18.194], [7.206, 10.047, 22.424], [6.809, 0.756, 14.958], [1.251, 3.663, 16.788], [9.343, 4.59, 17.135], [1.585, 6.014, 17.014], [6.935, 4.305, 14.813], [3.158, 3.253, 15.253], [2.531, 8.785, 16.409], [2.721, 7.581, 14.574], [5.445, 2.756, 14.947], [6.57, 6.95, 13.786], [3.724, 1.225, 18.845], [10.355, 9.797, 13.21], [5.456, 9.35, 16.765]]}, "run_times": ["melt and quench of 2 cells with the learned potential PET-MAD, 64 runs (153 atoms): 1,870 to 5,090 s each on 4 vCPUs (AMD EPYC, Intel Xeon).", "r²SCAN relaxation, 128 runs (153 atoms): 103 to 1,250 s each on 16 vCPUs (AMD EPYC, Intel Xeon).", "HSE06 single point, 4 runs (153 atoms): 381 to 768 s each on 16 vCPUs (AMD EPYC, Intel Xeon)."]}